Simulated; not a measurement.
{"formula": "Pt4AgZn5", "space_group": "P4/mmm", "property": "plasma frequency and Fermi velocity", "method": {"name": "r²SCAN", "program": "The DFT code and BoltzTraP2 26.3.1", "known_error": "In our tests on 28 metals, its plasma frequencies missed the measured ones by 13% in the median and were mostly too high, most of all in the magnets Fe and FeSn, at 1.7 and 2.6 times the measured."}, "notes": ["BoltzTraP2 interpolated the bands from 162 irreducible k-points. The sums over the Fermi surface are at 300 K, without spin–orbit coupling. The plasma frequency is Drude's, unscreened. All electrons are taken to have one mean free path λ, which isn't calculated. Correlations that make electrons heavier are left out."], "structure": {"cell": {"a": 2.856, "c": 17.733}, "sites": [["Pt", "2g", 0, 0, 0.2057], ["Pt", "2g", 0, 0, 0.4021], ["Ag", "1a", 0, 0, 0], ["Zn", "1d", 0.5, 0.5, 0.5], ["Zn", "2h", 0.5, 0.5, 0.1104], ["Zn", "2h", 0.5, 0.5, 0.3049]], "relaxed_in": "r²SCAN", "starting_structure": "a calculated one from the Alexandria database"}, "values": {"plasma_frequency_eV": 6.99, "rms_fermi_velocity_1e5_m_per_s": 11.1, "resistivity_times_mean_free_path_1e-16_ohm_m2": 12.1, "lowest_plasma_frequency_eV": 6.49, "highest_plasma_frequency_eV": 7.89, "resistivity_times_mean_free_path_along_best_axis_1e-16_ohm_m2": 10.7, "resistivity_times_mean_free_path_along_worst_axis_1e-16_ohm_m2": 12.9}, "ground_state": {"method": "r²SCAN", "program": "dft", "energy_above_hull_meV_per_atom": 21, "magnetic_order": "none"}, "notes_on_the_results": {"notes": ["The plasma frequency is 6.49 eV in the ab plane and 7.89 along c, with a root mean square of 6.99. On their own k-mesh, these sums have 0.22 states per eV and atom at the Fermi level.", "The resistivity times λ is 12.9 × 10⁻¹⁶ Ω m² in the ab plane and 10.7 along c, with a harmonic mean of 12.1."]}, "run_times": {"this_property": ["r²SCAN single point with band energies (10 atoms, 392 k-points, bands at 70 k-points): 17 s on 4 vCPUs (AMD EPYC).", "r²SCAN single point with band energies, 2 runs (10 atoms, 392 k-points): 9 s (bands at 162 k-points) and 15 s (bands at 320 k-points) on 16 vCPUs (AMD EPYC).", "BoltzTraP2, band interpolation and Boltzmann transport, 2 runs (10 atoms, 13 bands): 15 s (70 irreducible k-points) and 21 s (162 irreducible k-points) on 4 vCPUs (AMD EPYC).", "Together these used 9.9 vCPU-minutes."]}}